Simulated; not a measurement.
{"material": "amorphous SiO₂/largely crystalline HfO₂ with an oxide layer of 75% Te and 25% Zr", "family": "dipole layers between amorphous silica and largely crystalline hafnia", "design": {"dopant": "Te", "codopant": "Zr", "share": 25}, "added_cations_1e14_per_cm2": {"Te": 5.44, "Zr": 1.81}, "method": "Learned potentials made this structure. NEP89 quenched the two films, and PET-MAD relaxed them, and then, with every mass set to 25 u, melted the middle of the stack at 5000 K, held it at 3200 K for 4.5 ps, cooled it to 1400 K in 9 ps and then to 100 K, and relaxed it. r²SCAN at 500 eV (PAW, Γ point, dipole correction) then relaxed it for up to 12 steps, towards 0.12 eV/Å. Atoms tagged 0 stayed where the potentials put them, and those tagged 2 moved as one body. The undoped stacks' and crystalline oxides' values were calculated beforehand in the DFT code, with the same PAW files. A threshold shift is the vacuum step of a blank, which is the same stack with a layer of HfO₂, less this stack's.", "check_against_measurements": "This method missed its check: for six elements, differences between mean shifts were 0.32 V off, where 0.25 was allowed and predicting no change gives 0.44. That supports a large change's direction, and not its size. The other quantities are unchecked. No measured shift was compared for Te. No measured shift was compared for Zr.", "limits": "There is no silicon channel, gate metal or fixed charge, and the layer was put at the interface by hand. The potentials have no explicit long-range electrostatics. PET-MAD's energies favour large dipoles more than r²SCAN's do, so it probably exaggerates differences between layers. The slab's free faces can set its gap. The melt's height is fixed by an assumed volume for each oxide, which the added thickness mostly repeats.", "note": "This is one small glass. Its step scatters from glass to glass by 0.6 to 1.2 V, depending on the layer, so only the mean of many is a prediction. A state's shares are as the DFT code divides it among the atoms, and another division would give other shares.", "zero_of_the_shifts": "The blank only adds HfO₂ to HfO₂, which should shift nothing, yet its vacuum step lies 0.26 ± 0.05 V from that of the stack with no layer, for an unknown cause. So the zero of these shifts is unsure by about that much, and those from the blank were mostly more negative than the measured ones.", "threshold_shift_of_all_cells_V": {"mean": -0.697, "standard_error": 0.067, "cells": 126, "mean_from_the_stack_with_no_layer": -0.439}, "r2SCAN": {"vacuum_step_hafnia_less_silica_eV": -0.777, "slab_gap_eV": 3.202, "highest_filled_state_shares": {"O": 0.72, "Si": 0.01, "Hf": 0.01, "Te": 0.24, "Zr": 0.01}, "lowest_empty_state_shares": {"O": 0.42, "Si": 0.02, "Hf": 0.01, "Te": 0.51, "Zr": 0.03}, "threshold_shift_V": -0.368, "largest_force_left_eV_per_angstrom": 0.574, "dopants": {"Te": {"effective_coordination_number": 3.65, "oxygen_bond_angstrom": 1.958, "share_of_its_oxygens_on_Si": 0.2, "share_of_its_oxygens_on_Hf": 0.4}, "Zr": {"effective_coordination_number": 6.13, "oxygen_bond_angstrom": 2.116, "share_of_its_oxygens_on_Si": 0.0, "share_of_its_oxygens_on_Hf": 0.55}}, "Si_O_Si_bridges": 46, "oxygens_on_one_Si": 4, "O_O_bonds": 0}, "structure_from_the_learned_potentials": {"cell_angstrom": [10.5, 10.5, 30.0], "elements": "O O O O O O O O O Si O O Si Si O Si Si Si O O O O O O O Si O O O O O Si O O O O O O O O O O Si Si Si O Si O O O Si O O O Si Si O O Si Si Si O Si O Si Si O O Si O Si Si O Hf O O Hf Hf Hf O O Hf Hf O O O O Hf O O O O Hf Hf Hf Hf Hf O O O O Hf Hf O O O Hf O Hf O O O Hf Hf O O Hf O O Hf O Hf O O O Hf Hf O O O O O O Hf O O O O O O O O O O Te O O O O O O Zr O O O Zr O Te O Te O Te O O Te O Te O", "tags": "011011101101010001010010001001110010000111001101111111010001000001001111211122121221111211221111112221122222122211212222221212211111221222121111111111111111111111111111", "positions_angstrom": [[2.528, 2.356, 7.891], [2.383, 7.967, 11.247], [9.428, 0.635, 10.578], [9.384, 2.866, 5.618], [2.747, 2.233, 12.392], [9.059, 3.354, 11.462], [3.571, 10.166, 11.938], [5.701, 1.542, 8.276], [4.161, 1.734, 10.3], [2.339, 8.566, 9.695], [9.777, 0.232, 5.887], [0.918, 4.228, 11.796], [1.121, 2.605, 8.664], [9.268, 1.734, 11.777], [4.651, 5.591, 5.348], [5.046, 5.304, 8.502], [5.757, 1.38, 6.663], [10.017, 9.75, 9.898], [10.267, 6.33, 7.703], [7.962, 1.409, 12.696], [6.161, 8.542, 8.005], [0.676, 4.146, 8.508], [4.821, 7.617, 12.141], [8.3, 8.687, 6.336], [2.06, 7.514, 8.489], [2.782, 2.344, 6.272], [8.869, 3.126, 15.217], [6.246, 7.569, 5.562], [6.214, 5.723, 7.47], [9.641, 8.512, 10.92], [1.166, 9.699, 9.726], [9.89, 4.786, 11.444], [2.756, 3.814, 5.584], [6.211, 10.37, 6.189], [6.665, 2.268, 10.682], [10.495, 1.789, 7.823], [9.468, 9.701, 8.342], [2.093, 6.323, 6.179], [4.251, 1.66, 6.05], [3.875, 9.048, 9.382], [1.278, 2.189, 10.202], [6.267, 8.843, 10.545], [6.706, 8.83, 6.508], [8.045, 3.649, 6.204], [3.475, 8.548, 12.298], [5.219, 5.498, 18.832], [3.29, 5.213, 6.167], [7.665, 7.664, 12.44], [0.203, 1.749, 12.551], [4.945, 6.651, 9.432], [3.9, 1.237, 11.807], [5.364, 3.998, 9.382], [6.075, 9.49, 13.325], [9.696, 6.114, 12.356], [1.117, 7.121, 7.217], [6.626, 2.252, 12.308], [1.428, 1.684, 5.623], [7.371, 4.934, 5.376], [9.78, 4.975, 8.469], [1.319, 2.64, 11.761], [6.162, 5.963, 5.865], [6.855, 2.518, 6.228], [9.676, 9.382, 6.771], [8.59, 4.231, 7.644], [10.389, 1.69, 6.191], [5.314, 8.254, 9.339], [3.717, 4.89, 7.697], [0.492, 8.458, 6.526], [6.274, 8.395, 12.125], [9.446, 5.35, 9.986], [5.466, 2.401, 9.603], [9.313, 7.74, 12.369], [3.512, 9.044, 24.652], [3.381, 4.057, 19.164], [1.48, 2.804, 18.821], [5.38, 8.632, 15.919], [1.763, 2.644, 24.222], [1.764, 7.892, 24.219], [10.497, 4.302, 19.298], [7.015, 6.603, 24.588], [5.874, 5.508, 15.294], [3.512, 5.228, 23.121], [5.263, 7.892, 24.22], [5.263, 3.011, 19.081], [10.025, 8.466, 13.625], [5.224, 8.27, 18.799], [10.492, 2.82, 20.839], [0.017, 10.479, 23.121], [0.175, 8.008, 20.451], [1.82, 5.403, 19.041], [0.011, 3.794, 24.645], [5.262, 9.359, 22.832], [1.606, 1.574, 20.51], [5.251, 1.63, 20.588], [5.268, 6.78, 20.509], [0.274, 9.266, 18.671], [7.088, 4.205, 19.315], [6.958, 3.246, 17.366], [0.014, 6.605, 24.588], [3.514, 1.354, 24.594], [1.764, 4.108, 22.83], [6.982, 9.474, 19.272], [3.582, 9.463, 19.364], [8.765, 9.363, 22.828], [1.765, 1.381, 22.64], [8.766, 6.634, 22.634], [8.763, 2.642, 24.215], [0.014, 9.046, 24.646], [8.791, 1.61, 20.509], [7.01, 3.792, 24.641], [5.26, 1.38, 22.634], [7.014, 1.353, 24.585], [8.869, 7.049, 20.496], [1.858, 6.844, 20.473], [5.263, 6.631, 22.636], [8.732, 5.546, 19.212], [5.261, 2.642, 24.215], [8.762, 4.111, 22.827], [8.769, 1.383, 22.632], [0.013, 5.228, 23.12], [1.766, 6.63, 22.637], [7.013, 10.476, 23.119], [10.444, 0.245, 20.754], [3.513, 3.795, 24.648], [3.694, 0.55, 16.723], [7.012, 5.228, 23.12], [3.513, 10.477, 23.125], [0.08, 5.552, 20.985], [7.14, 7.01, 17.306], [5.237, 0.378, 18.952], [3.59, 5.447, 20.939], [3.558, 0.195, 20.999], [1.766, 9.356, 22.828], [8.764, 7.895, 24.216], [7.05, 2.747, 20.766], [3.513, 6.603, 24.592], [0.014, 1.353, 24.592], [5.261, 4.109, 22.825], [3.594, 8.013, 20.792], [7.014, 9.044, 24.645], [6.975, 0.161, 20.974], [3.378, 2.695, 20.654], [8.081, 0.69, 18.767], [6.839, 5.43, 20.983], [5.393, 6.826, 16.973], [2.052, 8.214, 18.796], [10.31, 4.543, 17.244], [1.982, 0.254, 18.922], [6.994, 7.976, 20.672], [8.805, 8.645, 19.016], [1.17, 2.75, 15.593], [5.128, 1.967, 17.192], [6.782, 0.833, 16.399], [3.436, 3.113, 17.34], [8.859, 3.034, 18.988], [1.886, 1.444, 16.974], [6.531, 3.732, 13.018], [10.412, 4.16, 15.44], [5.226, 1.517, 12.702], [10.293, 9.698, 15.438], [0.036, 0.41, 17.355], [5.049, 4.243, 14.195], [5.128, 2.725, 15.231], [1.5, 10.422, 15.249], [8.284, 1.877, 17.032], [3.34, 8.594, 13.937], [4.699, 9.832, 14.7], [0.12, 8.386, 16.76]]}, "structure_after_r2SCAN": {"cell_angstrom": [10.5, 10.5, 30.0], "elements": "O O O O O O O O O Si O O Si Si O Si Si Si O O O O O O O Si O O O O O Si O O O O O O O O O O Si Si Si O Si O O O Si O O O Si Si O O Si Si Si O Si O Si Si O O Si O Si Si O Hf O O Hf Hf Hf O O Hf Hf O O O O Hf O O O O Hf Hf Hf Hf Hf O O O O Hf Hf O O O Hf O Hf O O O Hf Hf O O Hf O O Hf O Hf O O O Hf Hf O O O O O O Hf O O O O O O O O O O Te O O O O O O Zr O O O Zr O Te O Te O Te O O Te O Te O", "tags": "011011101101010001010010001001110010000111001101111111010001000001001111211122121221111211221111112221122222122211212222221212211111221222121111111111111111111111111111", "positions_angstrom": [[2.528, 2.356, 7.891], [2.326, 7.908, 11.208], [9.383, 0.55, 10.582], [9.384, 2.866, 5.618], [2.713, 2.169, 12.392], [9.03, 3.28, 11.429], [3.519, 10.103, 11.902], [5.701, 1.542, 8.276], [4.138, 1.725, 10.306], [2.322, 8.555, 9.698], [9.777, 0.232, 5.887], [0.88, 4.164, 11.789], [1.121, 2.605, 8.664], [9.231, 1.666, 11.755], [4.651, 5.591, 5.348], [5.046, 5.304, 8.502], [5.757, 1.38, 6.663], [9.991, 9.688, 9.894], [10.267, 6.33, 7.703], [7.933, 1.362, 12.687], [6.161, 8.542, 8.005], [0.676, 4.146, 8.508], [4.728, 7.575, 12.12], [8.3, 8.687, 6.336], [2.06, 7.514, 8.489], [2.782, 2.344, 6.272], [8.084, 3.045, 15.137], [6.246, 7.569, 5.562], [6.214, 5.723, 7.47], [9.559, 8.403, 10.833], [1.136, 9.677, 9.744], [9.857, 4.702, 11.416], [2.756, 3.814, 5.584], [6.211, 10.37, 6.189], [6.654, 2.206, 10.66], [10.495, 1.789, 7.823], [9.468, 9.701, 8.342], [2.093, 6.323, 6.179], [4.251, 1.66, 6.05], [3.841, 9.056, 9.345], [1.261, 2.151, 10.187], [6.17, 8.884, 10.57], [6.706, 8.83, 6.508], [8.045, 3.649, 6.204], [3.358, 8.479, 12.328], [4.72, 5.11, 18.307], [3.29, 5.213, 6.167], [7.513, 7.502, 12.297], [0.166, 1.68, 12.517], [4.94, 6.656, 9.421], [3.871, 1.173, 11.801], [5.351, 3.988, 9.384], [6.059, 9.369, 13.416], [9.6, 6.011, 12.33], [1.117, 7.121, 7.217], [6.597, 2.198, 12.283], [1.428, 1.684, 5.623], [7.371, 4.934, 5.376], [9.78, 4.975, 8.469], [1.291, 2.573, 11.753], [6.162, 5.963, 5.865], [6.855, 2.518, 6.228], [9.676, 9.382, 6.771], [8.59, 4.231, 7.644], [10.389, 1.69, 6.191], [5.284, 8.27, 9.335], [3.717, 4.89, 7.697], [0.492, 8.458, 6.526], [6.161, 8.372, 12.14], [9.412, 5.302, 9.978], [5.444, 2.385, 9.605], [9.139, 7.599, 12.226], [2.747, 8.525, 24.218], [2.549, 3.58, 18.823], [0.763, 2.414, 18.483], [4.946, 8.651, 16.012], [0.998, 2.124, 23.787], [0.999, 7.373, 23.785], [9.734, 3.857, 18.903], [6.25, 6.084, 24.154], [5.878, 5.737, 14.885], [2.747, 4.709, 22.687], [4.498, 7.372, 23.786], [4.439, 2.566, 18.626], [9.79, 8.333, 13.505], [4.3, 7.688, 18.383], [9.654, 2.301, 20.4], [-0.748, 9.959, 22.686], [-0.599, 7.529, 20.159], [1.046, 4.971, 18.705], [-0.754, 3.275, 24.211], [4.497, 8.839, 22.398], [0.85, 1.119, 20.108], [4.522, 1.103, 20.116], [4.504, 6.277, 20.092], [-0.487, 8.914, 18.386], [6.317, 3.777, 18.878], [6.257, 2.867, 16.949], [-0.751, 6.085, 24.154], [2.749, 0.835, 24.16], [0.999, 3.588, 22.396], [6.184, 8.899, 18.665], [2.805, 9.0, 19.038], [8.0, 8.843, 22.394], [1.0, 0.862, 22.206], [8.001, 6.114, 22.2], [7.998, 2.122, 23.78], [-0.751, 8.526, 24.211], [7.98, 1.044, 20.012], [6.245, 3.273, 24.207], [4.495, 0.86, 22.2], [6.249, 0.833, 24.151], [8.088, 6.601, 20.109], [1.075, 6.414, 20.097], [4.498, 6.111, 22.202], [7.944, 5.057, 18.818], [4.496, 2.123, 23.781], [7.998, 3.592, 22.392], [8.004, 0.863, 22.198], [-0.752, 4.708, 22.685], [1.001, 6.11, 22.202], [6.248, 9.957, 22.685], [9.712, -0.257, 20.228], [2.748, 3.276, 24.213], [3.12, 0.504, 16.19], [6.247, 4.708, 22.685], [2.748, 9.958, 22.691], [-0.716, 5.062, 20.575], [6.502, 7.126, 17.262], [4.452, -0.25, 18.632], [2.886, 4.933, 20.475], [2.755, -0.278, 20.623], [1.001, 8.837, 22.394], [8.0, 7.375, 23.782], [6.328, 2.26, 20.233], [2.748, 6.083, 24.157], [-0.752, 0.834, 24.157], [4.496, 3.59, 22.391], [2.834, 7.514, 20.451], [6.249, 8.524, 24.211], [6.289, -0.304, 20.52], [2.624, 2.188, 20.272], [7.145, 0.228, 18.182], [6.064, 4.931, 20.579], [4.85, 6.682, 16.621], [1.238, 7.805, 18.487], [9.714, 4.449, 16.93], [1.354, -0.121, 18.475], [6.179, 7.5, 20.188], [8.109, 8.301, 18.778], [0.229, 2.406, 15.4], [4.328, 2.115, 16.52], [5.777, 0.723, 15.692], [2.551, 2.97, 16.869], [8.2, 2.464, 18.369], [1.162, 1.101, 16.628], [6.512, 3.72, 12.893], [9.689, 3.945, 15.173], [5.207, 1.462, 12.683], [9.626, 9.424, 15.162], [-0.727, 0.134, 17.144], [4.978, 4.629, 13.701], [4.394, 3.318, 14.858], [0.837, 10.149, 15.107], [7.56, 1.472, 16.595], [3.15, 8.472, 13.911], [4.524, 9.914, 14.695], [-0.648, 8.095, 16.452]]}, "run_times": ["melt and quench of 2 cells with the learned potential PET-MAD, 64 runs (168 atoms): 2,189 to 7,628 s each on 4 vCPUs (AMD EPYC, Intel Xeon).", "r²SCAN relaxation, 128 runs (168 atoms): 124 to 956 s each on 16 vCPUs (AMD EPYC, Intel Xeon).", "HSE06 single point, 3 runs (168 atoms): 392 to 545 s each on 16 vCPUs (AMD EPYC)."]}